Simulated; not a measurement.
{"formula": "Sc12In3Sn", "space_group": "P4/mmm", "property": "relaxed structure and formation energy", "method": {"name": "r²SCAN", "program": "dft", "known_error": "On alloys and other crystals with few anions or none in our tests, it missed measured formation enthalpies by 0.05 eV per atom and volumes by 1.5% on average. Its competing phases and elements may have used any of our builds. Put on one zero, their energies agreed within 0.13 meV per atom in nine of ten, but about one magnetic run in fifty ended in another state."}, "notes": ["A learned potential took the relaxation's first steps, and DFT finished it. No distortion of lower symmetry was looked for, except any that an order of spins or orbitals brings, so the crystal may be unstable against one.", "The values with spin–orbit coupling rest on a further run, with no atom moved and the spins started along c. All the others leave it out.", "The hull is built from a list of measured and predicted phases of these elements, in the same method. Most of those were relaxed by a learned potential and then loosely by DFT, which in a few left the potential's cell as it was.", "In our tests the cohesive energies of 22 transition metals missed by 0.4 eV per atom on average, and a compound carries its elements' errors in proportion.", "The states at the Fermi level are averaged over about 0.1 eV.", "A label such as Sc1 counts that element's sites, in the structure's order.", "The formation energy is relative to hcp Sc (ferromagnetic in r²SCAN, unlike the real metal; the moments lower that metal by about 40 meV per Sc atom), tetragonal In and grey Sn.", "Our list of phases has no other structure of this formula, so none was compared.", "r²SCAN puts grey tin, the reference for Sn, about 0.1 eV per atom too far below white tin, the metal (against the real difference in Mehl et al., arXiv:2010.07168). So a metal's formation energy can be about 0.1 eV too high for each Sn atom, as our fit to measured intermetallics also finds, with a wide scatter. That changes its energy above the hull only where elemental Sn is a competing phase.", "r²SCAN can give a metal moments that are too large, or that the real one lacks, and can choose the wrong order."], "values": {"formation_energy_eV_per_atom": -0.397, "energy_above_hull_meV_per_atom": 16, "cohesive_energy_eV_per_atom": 4.07, "band_gap_eV": 0.0, "states_at_fermi_level_per_eV_per_atom": 0.69, "unenhanced_sommerfeld_coefficient_mJ_per_K2_per_mol_of_atoms": 1.63, "density_g_per_cm3": 4.5, "volume_Å3_per_atom": 23.13, "magnetic_order": "ferromagnetic", "kind_of_order_is_decided_in_this_method": true, "net_moment_μB_per_formula_unit": 8.41, "formation_energy_with_spin_orbit_eV_per_atom": -0.399, "band_gap_with_spin_orbit_eV": 0.0, "states_at_fermi_level_with_spin_orbit_per_eV_per_atom": 0.69, "dimensions_of_bonding": 3, "is_polar": false, "nearest_neighbours_Å": {"Sc–Sc": 3.19, "Sc–In": 3.2, "Sc–Sn": 3.2}, "neighbours": {"Sc1, Sc3 and Sc4": "4 In at 3.20 Å and 8 Sc at 3.19 to 3.20 Å [cuboctahedron]", "Sc2": "4 Sn at 3.20 Å and 8 Sc at 3.20 Å [cuboctahedron]", "Sc5": "8 Sc (2 at 3.19 and 6 at 3.20 Å), 2 In at 3.20 Å and 2 Sn at 3.20 Å [cuboctahedron]", "In1 and In2": "12 Sc at 3.20 Å [cuboctahedron]", "Sn": "12 Sc at 3.20 Å [cuboctahedron]"}, "lowest_mixture_of_other_formulas": [{"formula": "Sc3In", "space_group": "P6_3/mmc", "share_of_atoms": 0.75, "formation_energy_eV_per_atom": -0.382, "structure_is_from": "the Materials Project"}, {"formula": "Sc3Sn", "space_group": "P6_3/mmc", "share_of_atoms": 0.25, "formation_energy_eV_per_atom": -0.509, "structure_is_from": "the Materials Project"}], "energy_above_that_mixture_meV_per_atom": 16}, "structure": {"cell": {"a": 4.522, "c": 18.099}, "sites": [["Sc", "1a", 0, 0, 0], ["Sc", "1b", 0, 0, 0.5], ["Sc", "2g", 0, 0, 0.2503], ["Sc", "4i", 0, 0.5, 0.125], ["Sc", "4i", 0, 0.5, 0.3749], ["In", "1c", 0.5, 0.5, 0], ["In", "2h", 0.5, 0.5, 0.25], ["Sn", "1d", 0.5, 0.5, 0.5]], "relaxed_in": "r²SCAN", "before_relaxation": {"source": "a calculated one from the Alexandria database", "space_group": "P4/mmm", "cell": {"a": 4.518, "c": 18.046}, "sites": [["Sc", "1a", 0, 0, 0], ["Sc", "1b", 0, 0, 0.5], ["Sc", "2g", 0, 0, 0.2505], ["Sc", "4i", 0, 0.5, 0.1253], ["Sc", "4i", 0, 0.5, 0.3755], ["In", "1c", 0.5, 0.5, 0], ["In", "2h", 0.5, 0.5, 0.2499], ["Sn", "1d", 0.5, 0.5, 0.5]]}}, "notes_on_the_results": {"notes": ["The relaxed crystal is itself among the listed phases, one from Alexandria."]}, "run_times": {"relaxation_and_ground_state": ["The learned potential PET-MAD, first guess at the structure, which DFT may not use (16 atoms): 12 s on 4 vCPUs (AMD EPYC).", "r²SCAN single point, 2 runs (16 atoms): 17 s (32 k-points, spin-polarised) and 20 s (144 k-points, light settings) on 4 vCPUs (AMD EPYC).", "r²SCAN single point, 37 runs (spin-polarised): from 10 s (16 atoms, 144 k-points, light settings) to 3.0 min (32 atoms, 72 k-points, light settings) on 16 vCPUs (AMD EPYC), summing to 33 min.", "r²SCAN relaxation, 3 runs (16 atoms, 98 k-points, spin-polarised): from 18 s to 41 s (both of those: 2 steps) on 16 vCPUs (AMD EPYC), summing to 78 s.", "r²SCAN single point with band energies (16 atoms, 576 k-points, bands at 77 k-points, spin-polarised): 55 s on 16 vCPUs (AMD EPYC).", "r²SCAN single point with density of states (16 atoms, 50 k-points, 400-point k-mesh for the density of states, spin-polarised): 26 s on 16 vCPUs (AMD EPYC).", "r²SCAN+SOC single point with density of states (16 atoms, 50 k-points, 400-point k-mesh for the density of states): 65 s on 16 vCPUs (AMD EPYC).", "Together these used 9.7 vCPU-hours."]}}